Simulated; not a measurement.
{"property": "core-level binding energies and their shifts (XPS)", "surface": "hydroxylated monoclinic ZrO₂(-111), with 4.5 bridging OH per nm²", "species": "Hf(NEtMe)4 (tetrakis(ethylmethylamido)hafnium), adsorbed whole. Its Hf is bonded to 2 O of the surface; 2 of its N are each bonded to 1 Zr of the surface. Within the slab 1 Zr–O bond opened.", "structure_from": "r²SCAN+rVV10 in our DFT code relaxed it, after a search with a learned potential. It's a structure in which the adsorbate stays whole, but not the lowest.", "series": ["Core levels after adsorption of compounds of Hf on hydroxylated monoclinic ZrO₂(-111), with 4.5 bridging OH per nm², changing the ligands", "Core levels after adsorption of Hf(NEtMe)4 on hydroxylated crystalline oxides, changing the oxide", "Core levels after adsorption of Hf(NEtMe)4 on monoclinic ZrO₂(-111), changing how the surface is ended"], "slab": "The slab was cut from the bulk crystal, with 3 trilayers, of which the lowest is held. Water was split on it, at places that were sought with the learned potential PET-MAD and ranked in r²SCAN+rVV10. Its back has the same ending, which is held too. Here its cell has 44 H, 78 O, 36 Zr, Hf, 12 C and 4 N in all, on 1.33 nm², which makes 0.75 of the added species per nm². Every OH bridges two Zr, whereas half of those on the like face of HfO₂ are terminal, so the two differ in their sites as well as their cation.", "definition": "A binding energy is the energy that takes one electron out of that atom's core shell, with the other electrons relaxed and the nuclei held, as in the main line of an X-ray photoelectron spectrum (XPS). It counts from the clean face's vacuum level, with the substrate's own lines held where they are on the clean face, as spectra are aligned in practice. A measured spectrum counts from the sample's Fermi level, and so lies several eV lower, so it's the distances between the lines here, the substrate's included, that compare with one. A shift is this line less the other, so that a positive one is a higher binding energy. Its initial-state part is the change in the depth of the shell's Kohn–Sham level without a hole, and its final-state part is the rest, which is negative where the hole is better screened. Satellites, multiplets and vibrations are left out.", "method": "Plane-wave PAW DFT in VASP 6.6.1, in r²SCAN, HSE06 and PBEsol, all on that one structure, with a cutoff of 450 eV, real-space projectors, Gaussian smearing of 0.05 eV, the Γ point, and the Coulomb kernel cut off across the vacuum. The PAW files are H, O, Zr_sv, Hf_sv_GW, C and N_GW. Each energy is the difference of two self-consistent total energies, with and without the hole (ΔSCF). The hole is spherical and has no spin, and the rest of the core is frozen. The runs have no spin. The electron leaves the slab. Our own classical correction turns the thin slab, with a hole in every cell, into a thick solid with one hole. It treats the hole as a charge in a layered dielectric (after Komsa and Pasquarello, Phys. Rev. Lett. 110, 095505, 2013), whose permittivity is the slab's own answer to a field in r²SCAN. With a hole the bands' fillings are held, with few or no empty bands, so VASP's warnings of too few bands and of their order are expected. The energy is minimised until a step gains under 3 meV, or for at most 16 steps (twice, if those still gain over 30), in PBEsol from the ground state's orbitals, and then in each other functional from the last one's. That aims at the state which grows out of the ground state, though where the hole pulls an empty level down, electrons can drift into it. Charges are Bader's, from critic2, and count the hole's own. They're only a rough guide to a shift, since a hole makes its atom's basin swell, and the border between two atoms of one element moves easily. So a species' gain of Bader electrons overstates what the hole draws from the slab, most of all where its atom is bonded to the surface. A bond here is a distance within about 0.4 Å of the sum of two covalent radii.", "scale": "The calculation gives only differences, so each functional is made to match one measured line of each element, which no shift depends on: Hf 4f7/2 at 14.2 eV from the Fermi level in hafnium (as given by the X-Ray Data Booklet), with HSE06 made to match r²SCAN on HfCl4 gas instead; N 1s at 405.52 eV in NH3 gas (as given by Jana and Herbert, 2023); C 1s at 290.84 eV in CH4 gas (as given by Wang and Chong, 2025); Zr 3d5/2 at 178.8 eV from the Fermi level in zirconium (as given by the X-Ray Data Booklet), with HSE06 made to match r²SCAN on ZrCl4 gas instead; O 1s at 539.9 eV in H2O gas (as given by Ozaki et al., 2016). ", "known_errors": "Our lab check was on OH, water and small molecules on oxides, half of them on TiO₂. r²SCAN missed 14 measured shifts between two lines of one element in one sample by 0.30 eV on average, or 11% of their mean size (HSE06 by 0.31 eV and PBEsol by 0.29 eV), and by 1.1 at most, and had the right sign in 14 of the 14 of 0.2 eV or more. It missed 4 distances between lines of unlike elements by 0.34 eV on average, or 0.16% (HSE06 by 0.26 eV and PBEsol by 0.53 eV), and by 0.5 at most. That met our own marks. It had no case like this one, with such a species on this sort of substrate, so these values' errors may be larger. A transition metal's own line in a compound is less sure: r²SCAN missed 6 measured shifts of Ti, Cr, Fe and Co between gases by 0.45 eV on average, or 18% (HSE06 by 0.30 eV). The scale of Hf and Zr is set in a metallic crystal, and carries over to other materials less well. On such scales r²SCAN's binding energies of gases were off from measurements by -0.1 to +0.1 eV for Sn, -1.2 to -0.3 eV for Ti, -1.1 to -0.3 eV for Cr, +0.3 to +0.4 eV for Fe and +0.2 to +0.9 eV for Co (at most 0.3%), and no other element was tested. A distance between such a line and another element's has that error too, and shifts between like compounds should be surer. On the molecules by which we chose the PAW files, r²SCAN's shifts differed on average from those of all-electron PySCF, whose whole core relaxes, by 0.04 eV for Hf (2%; 3 molecules; 0.25 eV in the final-state part alone), 0.04 eV for N (1%; 8 molecules; 0.02 eV in the final-state part alone), 0.05 eV for C (1%; 10 molecules; 0.03 eV in the final-state part alone), 0.05 eV for Zr (2%; 4 molecules; 0.05 eV in the final-state part alone) and 0.03 eV for O (2%; 8 molecules; 0.05 eV in the final-state part alone). In tests on a few insulators and semiconductors, a line moved by 0.03 eV on average and 0.16 at most with the holes twice as far apart, at the same coverage (21 holes, in PBEsol); by 0.03 eV on average and 0.10 at most with a thicker slab (9 holes, in PBEsol); by 0.01 eV on average and 0.08 at most with a finer k-mesh (15 holes, in PBEsol); by 0.03 eV on average and 0.13 at most with a cutoff of 600 eV and exact projectors (9 holes, in r²SCAN). Between our thin slabs of one compound, the distance of the substrate's own lines from each other varies by up to about 0.4 eV (0.7 in SrTiO₃). No shift of a surface species from a free molecule was checked against measurements, and such a one also has the error of the face's vacuum level. The lines are for this coverage, and include the field of the species in the other cells. In three PBEsol tests outside metals, a quarter of the coverage moved a line by 0.14 to 0.37 eV, or 14 to 27% of the species' change to the vacuum level. A line also depends on its structure: bonds 0.02 Å shorter moved one molecule's Hf 4f by 0.22 eV.", "substrate": {"about": "Its own lines are of a hole on one atom near the clean slab's middle, which is only 5 Å under its outermost atoms, moved by their initial-state shifts to the mean of that element's atoms there.", "binding_energy_eV": {"Zr 3d5/2": {"r²SCAN": 186.1, "HSE06": 186.12, "PBEsol": 185.78}, "O 1s": {"r²SCAN": 534.66, "HSE06": 534.63, "PBEsol": 534.83}}, "standard_deviation_of_those_atoms'_levels_in_r²SCAN_eV": {"Zr": 0.05, "O": 0.22}, "electronic_permittivity_in_the_slab's_middle_in_r²SCAN": 4.9, "change_of_the_vacuum_level_from_the_clean_face's_in_r²SCAN_eV": -0.14}, "lines": [{"line": "Hf 4f7/2", "atom": "Hf1", "which_is": "Hf in Hf(NEtMe)4, bonded to 4 N, and to 2 O of the surface", "atoms_like_it_with_itself": 1, "bond_lengths_ang": {"N": [2.08, 2.12, 2.22, 2.36], "surface O": [2.17, 2.42]}, "height_over_the_clean_face's_outermost_heavy_atom_ang": 1.6, "binding_energy_eV": {"r²SCAN": 20.26, "HSE06": 20.27, "PBEsol": 19.95}, "shifts": [{"from": "free Hf(NEtMe)4's Hf bonded to 4 N", "eV": {"r²SCAN": 0.13, "HSE06": 0.14, "PBEsol": 0.09}, "initial-state_part_in_r²SCAN_eV": 1.13, "final-state_part_in_r²SCAN_eV": -1.0}], "in_r²SCAN": {"bader_charge_without_and_with_the_hole_e": [2.45, 2.44], "species'_gain_of_bader_electrons_with_the_hole": 0.26, "correction_for_the_hole's_images_already_included_eV": 2.84}}, {"line": "N 1s", "atom": "N2", "which_is": "N in Hf(NEtMe)4, bonded to 2 C and Hf, and to Zr of the surface", "atoms_like_it_with_itself": 2, "bond_lengths_ang": {"C": [1.48, 1.49], "Hf": [2.36], "surface Zr": [2.41]}, "height_over_the_clean_face's_outermost_heavy_atom_ang": 1.3, "binding_energy_eV": {"r²SCAN": 402.15, "HSE06": 402.23, "PBEsol": 402.34}, "shifts": [{"from": "free Hf(NEtMe)4's N bonded to 2 C and Hf", "eV": {"r²SCAN": -0.62, "HSE06": -0.6, "PBEsol": -0.61}, "initial-state_part_in_r²SCAN_eV": 0.54, "final-state_part_in_r²SCAN_eV": -1.16}], "in_r²SCAN": {"bader_charge_without_and_with_the_hole_e": [-1.27, -1.2], "species'_gain_of_bader_electrons_with_the_hole": 0.21, "range_of_the_like_atoms'_initial-state_shifts_from_this_one_eV": [0.0, 0.09], "correction_for_the_hole's_images_already_included_eV": 2.75}}, {"line": "C 1s", "atom": "C3", "which_is": "C in Hf(NEtMe)4, bonded to 3 H and N", "atoms_like_it_with_itself": 4, "bond_lengths_ang": {"H": [1.09, 1.1, 1.1], "N": [1.48]}, "height_over_the_clean_face's_outermost_heavy_atom_ang": 1.8, "binding_energy_eV": {"r²SCAN": 289.58, "HSE06": 289.6, "PBEsol": 289.56}, "shifts": [{"from": "free Hf(NEtMe)4's C bonded to 3 H and N (the mean of 4 such atoms, at 290.79 eV in r²SCAN, which lie from 290.73 to 290.92)", "eV": {"r²SCAN": -1.21, "HSE06": -1.21, "PBEsol": -1.2}, "initial-state_part_in_r²SCAN_eV": -0.09, "final-state_part_in_r²SCAN_eV": -1.12}], "in_r²SCAN": {"bader_charge_without_and_with_the_hole_e": [0.35, -0.8], "species'_gain_of_bader_electrons_with_the_hole": 0.14, "range_of_the_like_atoms'_initial-state_shifts_from_this_one_eV": [-0.24, 0.09], "correction_for_the_hole's_images_already_included_eV": 2.78}}, {"line": "N 1s", "atom": "N4", "which_is": "N in Hf(NEtMe)4, bonded to 2 C and Hf", "atoms_like_it_with_itself": 2, "bond_lengths_ang": {"C": [1.45, 1.46], "Hf": [2.08]}, "height_over_the_clean_face's_outermost_heavy_atom_ang": 3.6, "binding_energy_eV": {"r²SCAN": 401.78, "HSE06": 401.81, "PBEsol": 402.02}, "shifts": [{"from": "free Hf(NEtMe)4's N bonded to 2 C and Hf", "eV": {"r²SCAN": -0.95, "HSE06": -0.98, "PBEsol": -0.9}, "initial-state_part_in_r²SCAN_eV": -0.06, "final-state_part_in_r²SCAN_eV": -0.89}], "in_r²SCAN": {"bader_charge_without_and_with_the_hole_e": [-1.28, -1.2], "species'_gain_of_bader_electrons_with_the_hole": 0.19, "range_of_the_like_atoms'_initial-state_shifts_from_this_one_eV": [0.0, 0.07], "correction_for_the_hole's_images_already_included_eV": 2.99}}, {"line": "C 1s", "atom": "C5", "which_is": "C in Hf(NEtMe)4, bonded to 2 H, N and C", "atoms_like_it_with_itself": 4, "bond_lengths_ang": {"H": [1.09, 1.09], "N": [1.49], "C": [1.53]}, "height_over_the_clean_face's_outermost_heavy_atom_ang": 2.1, "binding_energy_eV": {"r²SCAN": 289.65, "HSE06": 289.69, "PBEsol": 289.68}, "shifts": [{"from": "free Hf(NEtMe)4's C bonded to 2 H, N and C", "eV": {"r²SCAN": -1.17, "HSE06": -1.17, "PBEsol": -1.15}, "initial-state_part_in_r²SCAN_eV": 0.01, "final-state_part_in_r²SCAN_eV": -1.18}], "in_r²SCAN": {"bader_charge_without_and_with_the_hole_e": [0.34, -0.77], "species'_gain_of_bader_electrons_with_the_hole": 0.16, "range_of_the_like_atoms'_initial-state_shifts_from_this_one_eV": [-0.21, 0.24], "correction_for_the_hole's_images_already_included_eV": 2.82}}, {"line": "C 1s", "atom": "C6", "which_is": "C in Hf(NEtMe)4, bonded to 3 H and C", "atoms_like_it_with_itself": 4, "bond_lengths_ang": {"H": [1.09, 1.09, 1.09], "C": [1.53]}, "height_over_the_clean_face's_outermost_heavy_atom_ang": 5.3, "binding_energy_eV": {"r²SCAN": 289.37, "HSE06": 289.39, "PBEsol": 289.42}, "shifts": [{"from": "free Hf(NEtMe)4's C bonded to 3 H and C", "eV": {"r²SCAN": -0.73, "HSE06": -0.73, "PBEsol": -0.69}, "initial-state_part_in_r²SCAN_eV": 0.15, "final-state_part_in_r²SCAN_eV": -0.88}], "in_r²SCAN": {"bader_charge_without_and_with_the_hole_e": [0.08, -1.09], "species'_gain_of_bader_electrons_with_the_hole": 0.16, "range_of_the_like_atoms'_initial-state_shifts_from_this_one_eV": [-0.12, 0.17], "correction_for_the_hole's_images_already_included_eV": 3.21}}, {"line": "Zr 3d5/2", "atom": "Zr7", "which_is": "surface Zr bonded to 6 O, and to N of the species", "atoms_like_it_with_itself": 2, "bond_lengths_ang": {"O": [2.08, 2.1, 2.13, 2.17, 2.23, 2.29], "species N": [2.56]}, "height_over_the_clean_face's_outermost_heavy_atom_ang": -1.4, "binding_energy_eV": {"r²SCAN": 186.08, "HSE06": 186.14, "PBEsol": 185.76}, "shifts": [{"from": "the substrate's own line", "eV": {"r²SCAN": -0.02, "HSE06": 0.02, "PBEsol": -0.02}, "initial-state_part_in_r²SCAN_eV": 0.06, "final-state_part_in_r²SCAN_eV": -0.08}], "in_r²SCAN": {"bader_charge_without_and_with_the_hole_e": [2.65, 2.66], "range_of_the_like_atoms'_initial-state_shifts_from_this_one_eV": [0.0, 0.22], "correction_for_the_hole's_images_already_included_eV": 2.53}}, {"line": "O 1s", "atom": "O8", "which_is": "surface O bonded to 3 Zr, and to Hf of the species", "atoms_like_it_with_itself": 1, "bond_lengths_ang": {"Zr": [2.17, 2.27, 2.28], "species Hf": [2.42]}, "height_over_the_clean_face's_outermost_heavy_atom_ang": -0.8, "binding_energy_eV": {"r²SCAN": 534.35, "HSE06": 534.37, "PBEsol": 534.52}, "shifts": [{"from": "the substrate's own line", "eV": {"r²SCAN": -0.31, "HSE06": -0.27, "PBEsol": -0.31}, "initial-state_part_in_r²SCAN_eV": -0.17, "final-state_part_in_r²SCAN_eV": -0.14}], "in_r²SCAN": {"bader_charge_without_and_with_the_hole_e": [-1.36, -0.84], "correction_for_the_hole's_images_already_included_eV": 2.57}}, {"line": "O 1s", "atom": "O9", "which_is": "surface O bonded to H and Zr, and to Hf of the species", "atoms_like_it_with_itself": 1, "bond_lengths_ang": {"H": [0.96], "Zr": [2.15], "species Hf": [2.17]}, "height_over_the_clean_face's_outermost_heavy_atom_ang": 0.3, "binding_energy_eV": {"r²SCAN": 536.18, "HSE06": 536.18, "PBEsol": 536.21}, "shifts": [{"from": "the substrate's own line", "eV": {"r²SCAN": 1.52, "HSE06": 1.54, "PBEsol": 1.38}, "initial-state_part_in_r²SCAN_eV": 0.66, "final-state_part_in_r²SCAN_eV": 0.86}], "in_r²SCAN": {"bader_charge_without_and_with_the_hole_e": [-1.29, -0.85], "correction_for_the_hole's_images_already_included_eV": 2.66}}], "agreement_of_the_functionals": {"shifts_whose_sign_they_agree_on": 7, "shifts_whose_sign_they_disagree_on": 0, "other_shifts_within_0.1_eV_of_zero_in_one_or_more": 2, "their_mean_span": "0.05 eV, or 7% of the shifts' mean size"}, "clean_face's_top_atoms'_binding_energies_in_r²SCAN_eV": ["O bonded to H and 2 Zr, 0.0 Å deep: 535.68", "O bonded to H and 2 Zr, 0.3 Å deep: 536.22", "Zr bonded to 7 O, 1.2 Å deep: 186.55", "O bonded to 3 Zr, 1.2 Å deep: 534.07", "Zr bonded to 6 O, 1.7 Å deep: 185.88", "O bonded to 4 Zr, 2.6 Å deep: 534.58", "Zr bonded to 7 O, 2.0 Å deep: 186.24", "O bonded to 3 Zr, 1.8 Å deep: 534.34", "O bonded to 3 Zr, 2.8 Å deep: 534.17"], "structure": {"about": "In Å, with z along the outward normal. The atoms with lines are numbered, and the rest of the species and the slab's nearest atoms follow.", "cell_ang": [[11.97, 0.0, 0.0], [-4.981, 11.115, 0.0], [0.0, 0.0, 27.0]], "atoms": ["Hf1 0.00 0.00 0.00", "N2 1.27 1.97 -0.29", "C3 0.50 3.13 0.20", "N4 0.52 0.11 2.01", "C5 2.48 1.90 0.57", "C6 0.66 1.96 3.76", "Zr7 1.07 -2.05 -2.97", "O8 0.57 -0.03 -2.36", "O9 -1.25 1.20 -1.29", "C 3.45 3.08 0.48", "H 4.35 2.86 1.05", "H 3.74 3.33 -0.54", "H 3.01 3.99 0.91", "H 2.17 1.80 1.61", "H 3.02 0.97 0.35", "H -0.49 3.17 -0.26", "H 0.38 3.10 1.28", "H 0.99 4.08 -0.05", "C -0.19 1.06 2.87", "C 1.32 -0.78 2.82", "H 1.30 2.65 3.20", "H 1.30 1.38 4.42", "H 0.00 2.56 4.39", "H -0.86 0.50 3.54", "H -0.85 1.68 2.24", "H 2.29 -0.35 3.13", "H 1.53 -1.71 2.30", "H 0.79 -1.05 3.75", "C -3.83 1.23 0.72", "C -3.25 -0.08 0.18", "N -1.94 -0.45 0.72", "C -2.20 -1.10 2.00", "H -3.21 2.10 0.47", "H -3.92 1.22 1.81", "H -4.83 1.41 0.31", "H -3.97 -0.89 0.41", "H -3.21 -0.04 -0.90", "H -2.80 -0.46 2.67", "H -1.28 -1.35 2.52", "H -2.77 -2.02 1.86", "C -0.62 -3.57 0.57", "C 0.81 -3.24 0.22", "N 1.02 -1.92 -0.42", "C 2.45 -1.60 -0.24", "H -0.72 -4.64 0.74", "H -1.30 -3.24 -0.22", "H -0.92 -3.06 1.49", "H 1.23 -4.01 -0.45", "H 1.42 -3.30 1.13", "H 3.07 -2.44 -0.58", "H 2.73 -1.42 0.80", "H 2.73 -0.73 -0.83", "H -2.00 1.70 -0.94", "H 3.93 1.47 -1.30", "O -0.20 -3.64 -2.54", "O 3.06 -1.46 -3.28", "O -3.40 -0.18 -2.99", "O 3.39 0.97 -1.92", "H -1.55 -5.20 -1.13", "O 1.05 -2.44 -5.06", "Zr -1.45 0.44 -3.29", "H 4.84 -1.39 -1.19", "O 2.34 -3.85 -2.68", "Zr 1.57 1.98 -2.68", "O -1.00 -1.55 -3.83", "H -3.42 -3.43 -1.25", "O 3.00 3.56 -2.80", "O 5.24 -2.18 -1.57", "O 0.48 3.83 -2.49", "O -3.15 -2.72 -1.85", "O -1.13 -5.96 -1.55", "O -2.61 2.26 -3.37", "H 3.02 -5.88 -1.29", "O -0.17 1.97 -4.07", "Zr 0.80 -5.51 -2.82", "O 2.52 -6.50 -1.82"]}, "run_times": ["the ground state of a slab in VASP, in PBEsol and then r²SCAN and then HSE06, with its answer to a field (175 atoms): 6,022 s on 16 vCPUs (AMD EPYC).", "a core hole of a slab in VASP, in PBEsol and then r²SCAN and then HSE06, 9 runs (175 atoms): 3,119 to 5,312 s each on 16 vCPUs (AMD EPYC, Intel Xeon)."]}